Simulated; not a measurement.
{"formula": "BaLa2PtO5", "space_group": "P4/mbm", "property": "core-level binding energy in X-ray photoemission", "of": {"line": "Ba 3d5/2"}, "method": {"name": "HSE06 without the valence electrons' spin–orbit coupling, with a core electron taken out of one atom in a supercell of 36 atoms, and the valence electrons relaxed (ΔSCF)", "program": "dft", "known_error": "In our tests without moments, this calculation in HSE06 put 15 measured lines of elements past Ti too low by 0.4 to 2.8 eV, and in our runs it put the 3d lines of Ba and Cs about 5 eV below estimates that add r²SCAN's shift to the metal's measured line, so only differences between one element's crystals should be set against measurements."}, "notes": ["The hole leaves the supercell charged. The DFT code adds 0.48 eV for its periodic images, with the electrons' permittivity of 5.2 to 5.5 that it gives in r²SCAN.", "Counted from the valence band's top, an energy tells as much of that top as of the atom's charge, and a spectrum that is counted from the Fermi level would lie higher.", "The energies are the calculation's own, with no measured line to set their scale. In the supercell, the DFT code's search for a lower state of the electrons was off. Satellites, vibrations and surfaces are left out.", "The remaining notes are on the crystal's structure and ground state.", "In our tests on compounds of Rh, Ir, Pd, Pt or Au with oxygen or a halogen, the gap in r²SCAN was typically 30 to 50% narrower than HSE06's, which may itself be too wide.", "With spin–orbit coupling a gap in r²SCAN is usually too narrow, so it needn't be nearer the real one than the gap without."], "structure": {"cell": {"a": 6.908, "c": 5.945}, "sites": [["Ba", "2a", 0, 0, 0], ["La", "4h", 0.1753, 0.6753, 0.5], ["Pt", "2d", 0, 0.5, 0], ["O", "2b", 0, 0, 0.5], ["O", "8k", 0.3586, 0.8586, 0.2464]], "relaxed_in": "r²SCAN", "starting_structure": "a measured one from the Crystallography Open Database"}, "values": {"binding_energy_from_the_valence_band_top_eV": 774.81, "counted_from": "the valence band's top"}, "ground_state": {"method": "r²SCAN", "program": "dft", "energy_above_hull_meV_per_atom": 0, "magnetic_order": "none"}, "notes_on_the_results": {"notes": ["The same calculation in plain r²SCAN gives 778.33 eV. Part of that difference is the core's own, and alike in all of the element's crystals."]}, "run_times": {"this_property": ["HSE06 single point (18 atoms, 16 k-points): 15 s on 16 vCPUs (AMD EPYC).", "r²SCAN DFPT permittivity and Born charges with their ground state (18 atoms, 72 k-points, further k-points of its own for the field's response): 16 s on 16 vCPUs (AMD EPYC).", "pydefect, image-charge correction: 2 s on 4 vCPUs (AMD EPYC).", "HSE06 ΔSCF core-level binding energy from a ground state and a spin-polarised core-hole run (36 atoms, 2×2×2 k-mesh): 7.3 min on 16 vCPUs (AMD EPYC).", "r²SCAN single point (18 atoms, 16 k-points): 10 s on 4 vCPUs (AMD EPYC).", "r²SCAN ΔSCF core-level binding energy from a ground state and a spin-polarised core-hole run (36 atoms, 2×2×2 k-mesh): 21 s on 16 vCPUs (AMD EPYC).", "Together these used 2.2 vCPU-hours."]}}